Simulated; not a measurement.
{"formula": "FeMo2Te4", "space_group": "P1", "property": "Bader charges", "method": {"name": "r²SCAN+rVV10, with Bader's analysis of the density", "program": "our DFT code", "known_error": "In our tests on over 100 crystals, our DFT code's and VASP's mean charges of an element differed by 0.01 e in the median, and by about 0.3 e at most, in perchlorates, where our DFT code's match a calculation with all the electrons."}, "notes": ["Sites are numbered by element in the order of the structure's list, and are given only where an element's atoms differ by 0.05 e or more.", "A Bader charge is not an oxidation state: in a salt it's usually smaller, and in an alloy it also counts how the atoms share the space.", "Our own script averages the atoms' charges, and gives any maximum of the density on a bond between two like atoms of a non-metal or metalloid to those atoms.", "Electrons between the atoms, as in an electride, count as an atom's unless the density has a maximum there.", "The values leave out spin–orbit coupling.", "The remaining notes are on the crystal's structure and ground state.", "r²SCAN+rVV10 can give a metal moments that are too large, or that the real one lacks, and can choose the wrong order.", "r²SCAN puts the magnetic metals Cr, Fe and Co too low in energy beside many of their compounds, so this crystal's energy above the hull may be too high."], "caution": "The crystal's structure or ground state is in some doubt; see the notes after the results.", "values": {"mean_charges_e": {"Fe": 0.36, "Mo": 0.6, "Te": -0.39}, "charges_of_unlike_sites_e": {"Te1": -0.42, "Te2": -0.43, "Te3": -0.3, "Te4": -0.4, "Te5": -0.42, "Te6": -0.38, "Te7": -0.39, "Te8": -0.39}, "mean_basin_volumes_Å3": {"Fe": 11.9, "Mo": 15.1, "Te": 33.1}}, "structure": {"cell": {"a": 6.984, "b": 7.107, "c": 7.089, "alpha": 93.43, "beta": 93.23, "gamma": 94.93}, "sites": [["Fe", "1a", 0, 0, 0], ["Fe", "1a", 0.1313, 0.6833, 0.1706], ["Mo", "1a", 0.0852, 0.4893, 0.8265], ["Mo", "1a", 0.2969, 0.8231, 0.8721], ["Mo", "1a", 0.7921, 0.6556, 0.9585], ["Mo", "1a", 0.9586, 0.786, 0.6615], ["Te", "1a", 0.1704, 0.1245, 0.695], ["Te", "1a", 0.2797, 0.6218, 0.5264], ["Te", "1a", 0.3224, 0.0192, 0.2081], ["Te", "1a", 0.4217, 0.5052, 0.0409], ["Te", "1a", 0.6677, 0.9757, 0.7956], ["Te", "1a", 0.7399, 0.4441, 0.6206], ["Te", "1a", 0.8269, 0.8594, 0.2918], ["Te", "1a", 0.9202, 0.3569, 0.1475]], "relaxed_in": "r²SCAN+rVV10", "starting_structure": "a guess, made by putting other elements into another crystal's structure, and relaxing or resizing it with learned potentials"}, "ground_state": {"method": "r²SCAN+rVV10", "program": "our DFT code", "energy_above_hull_meV_per_atom": 64, "magnetic_order": "ferrimagnetic", "kind_of_order_is_decided_in_this_method": false}, "notes_on_the_results": {"notes": ["The remaining notes are on the crystal's structure and ground state.", "The ground state's bands, in r²SCAN+rVV10, touch or overlap only slightly, and that functional can close a real gap.", "Spin–orbit coupling takes the ground state's density of states at the Fermi level from 0.15 to 0.26 per eV per atom."]}, "run_times": {"this_property": ["Our DFT code, r²SCAN+rVV10 single point with Bader charges (14 atoms, 280 k-points, spin-polarised): 6.5 min on 16 vCPUs (AMD EPYC)."]}}